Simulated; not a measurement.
{"formula": "ZrInSn2", "space_group": "P4/mmm", "property": "Mössbauer parameters", "of": {"nucleus": "119Sn"}, "method": {"name": "r²SCAN", "program": "dft", "known_error": "In our tests its isomer shifts missed 27 measured ones by 0.12 mm/s on average, and its splittings were typically a quarter off, and too large for tin(II)."}, "notes": ["The parameters are for atoms at rest. Velocities are for the γ ray of 23.87 keV. The splitting has the sign of eQVzz, for the excited level's tabulated quadrupole moment Q of −132 mb (Stone, IAEA, INDC(NDS)-0833, 2021).", "The isomer shift is against CaSnO₃ or SnO₂, from the density at the nucleus by a straight line that is fitted to the measured shifts of 27 sites. How well it ranks similar crystals hasn't been tested.", "Spin–orbit coupling is left out, which can move the gradients at and beside In and Sn. In our tests it moved some heavy elements' by next to nothing, and Bi's in Bi₂Se₃ by over half.", "The remaining notes are on the crystal's structure and ground state.", "r²SCAN puts grey tin, the reference for Sn, about 0.1 eV per atom too far below white tin, the metal (against the real difference in Mehl et al., arXiv:2010.07168). So a metal's formation energy can be about 0.1 eV too high for each Sn atom, as our fit to measured intermetallics also finds, with a wide scatter. That changes its energy above the hull only where elemental Sn is a competing phase."], "values": {"sites": {"Sn": {"isomer_shift_mm_per_s": 2.17, "quadrupole_splitting_mm_per_s": -0.84, "Vzz_1e21_V_per_m2": 10.2, "asymmetry": 0, "Vzz_axis": "along c (towards a neighbouring Sn)"}}}, "structure": {"cell": {"a": 3.916, "c": 6.188}, "sites": [["Zr", "1a", 0, 0, 0], ["In", "1b", 0, 0, 0.5], ["Sn", "2h", 0.5, 0.5, 0.2398]], "relaxed_in": "r²SCAN", "starting_structure": "a calculated one from the Alexandria database"}, "ground_state": {"method": "r²SCAN", "program": "dft", "energy_above_hull_meV_per_atom": 103, "magnetic_order": "none"}, "notes_on_the_results": {"notes": ["By Löwdin's projections, Sn's valence shell holds 1.40 s and 2.69 p electrons, of which the p orbital along the axis of Vzz holds 0.81 electrons, and the two across it 0.94 each on average. These counts move charge from anions to cations, so they compare only between sites with like neighbours, and to about 0.03 electron. In our tests an imbalance of under 0.2 electron followed the gradient poorly. In a few test crystals an s electron was worth about +3.6 mm/s of shift, and a p electron −0.4."]}, "run_times": {"this_property": ["r²SCAN single point with electric field gradients (4 atoms, 10,400 k-points): 18 s on 16 vCPUs (Intel Xeon).", "r²SCAN single point with electric field gradients (4 atoms, 4,050 k-points): 12 s on 4 vCPUs (AMD EPYC).", "r²SCAN single point (4 atoms, 2,268 k-points): 19 s on 4 vCPUs (Intel Xeon).", "Together these used 6.9 vCPU-minutes."]}}